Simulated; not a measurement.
{"material": "In₀.₀₆₂₅Ga₀.₉₃₇₅N/Al₀.₄₃₇₅Ga₀.₅₆₂₅N on GaN(0001)", "family": "junctions of wurtzite nitrides and oxides", "design": {"substrate": "GaN", "face": "0001", "first": "In0.0625Ga0.9375N", "second": "Al0.4375Ga0.5625N"}, "junction": "In₀.₀₆₂₅Ga₀.₉₃₇₅N/Al₀.₄₃₇₅Ga₀.₅₆₂₅N on GaN(0001)", "substrate": "GaN", "face": "0001", "method": "VASP. Each layer is strained to the substrate's lattice and relaxed in r²SCAN+rVV10. Its band edges are HSE06's, plus the shift that spin–orbit coupling gives the valence edge in r²SCAN. A superlattice of the two, relaxed in r²SCAN, lines them up. An alloy's conduction edge is the centre of its lowest unfolded valley.", "check_against_measurements": {"summary": "Against ten measured wurtzite junctions, all with GaN or ZnO as one side, changes in the barrier for holes were worse than predicting none. That comes from ScAlN on GaN, which missed a second-hand value (Jin et al., 2020, as quoted by Lonergan et al., 2026) by 0.79 eV. Our DFT code gives the same barrier within 0.01, and the cause is unchecked. Scandium was left out of these rules after that was seen. The other nine missed by 0.07 on average, where their measured barriers average only 0.11 and none is over 0.25, so they miss the bar too. Of four barriers for electrons, two came out at about half the measured value, and one at over twice it. Larger barriers are unchecked, and the gaps weren't scored.", "properties": {"barrier for electrons": {"bar": "missed, with only four measured junctions against the six needed, which were 0.18 eV off on barriers that average 0.33", "least_change_taken_as_resolved": "0.35 eV"}, "barrier for holes": {"bar": "missed, with an error in a change of 0.25 eV, or 0.09 without one junction with scandium, where predicting no change has 0.17 and the bar is half of that", "least_change_taken_as_resolved": "0.35 eV"}}, "failed": {"barrier for holes, counting one junction with scandium, which was then left out of the family": "an error in a change of 0.25 eV, against a bar of 0.09 and 0.17 for predicting no change"}}, "limits": "The atoms are at rest and the interfaces abrupt. Each layer is taken as coherent and uniform, whether or not it could be grown so. This method's gaps are mostly too small, by up to about 0.3 eV in cubic III–V compounds, 0.5 in cubic II–VI ones and 0.9 in ZnO, so it can close a narrow gap that is really open. On this polar face the layers' polarisation gives them fields. The barriers are the steps at the interfaces, without those. An alloy's small cell can split its top valence bands without any strain, which lifts its valence edge. The small cell also mixes the valleys, so the conduction edge can lie 0.3 eV above the cell's lowest level, and is then uncertain by about 0.1. The line-up is the mean over two cuts of the alloy's cell, of which the first is shown.", "definition": "A barrier is the step in energy that a carrier meets in passing from the first layer into the second, as the mean of the superlattice's two interfaces. For electrons it is the second layer's conduction edge less the first's, and for holes the first layer's valence edge less the second's.", "barriers_eV": {"HSE06": {"electrons": 0.668, "holes": 0.37}, "HSE06 with spin–orbit coupling": {"electrons": 0.668, "holes": 0.372}}, "alignment_as_calculated": "of type I, with both carriers in the first layer", "fields_along_0001_in_the_superlattices_layers_MV_per_cm": [-2.6, 2.4], "first_layer": {"material": "In0.0625Ga0.9375N", "cell": "one special quasirandom structure of 32 atoms", "unstrained_a_by_Vegards_law_A": 3.204, "mean_strain_in_plane_percent": -0.69, "strain_along_growth_axis_percent": 0.42, "mean_tensile_stress_in_plane_GPa": -3.1, "mean_bond_lengths_A": {"Ga–N": 1.945, "In–N": 2.089}, "band_gap_eV": {"HSE06": 2.964, "HSE06 with spin–orbit coupling": 2.962}, "HSE06_valleys_above_conduction_edge_eV": {"Γ": [0.0], "U": [2.26, 2.26, 2.26], "K": [3.16], "M": [3.35, 3.35, 3.35]}, "r2SCAN_splitting_of_top_two_valence_bands_by_strain_and_the_cells_low_symmetry_eV": 0.008, "structure_before_relaxing": {"cell_A": [[6.364, 0.0, 0.0], [-3.182, 5.511, 0.0], [0.0, 0.0, 10.471]], "symbols": ["In", "N", "Ga", "N", "Ga", "N", "Ga", "N", "Ga", "N", "Ga", "N", "Ga", "N", "Ga", "N", "Ga", "N", "Ga", "N", "Ga", "N", "Ga", "N", "Ga", "N", "Ga", "N", "Ga", "N", "Ga", "N"], "positions_A": [[0.0, 1.837, 1.309], [0.0, 1.837, 3.272], [1.591, 0.919, 3.927], [1.591, 0.919, 0.654], [0.0, 1.837, 6.544], [0.0, 1.837, 8.508], [1.591, 0.919, 9.162], [1.591, 0.919, 5.89], [-1.591, 4.593, 1.309], [-1.591, 4.593, 3.272], [0.0, 3.674, 3.927], [0.0, 3.674, 0.654], [-1.591, 4.593, 6.544], [-1.591, 4.593, 8.508], [0.0, 3.674, 9.162], [0.0, 3.674, 5.89], [3.182, 1.837, 1.309], [3.182, 1.837, 3.272], [4.773, 0.919, 3.927], [4.773, 0.919, 0.654], [3.182, 1.837, 6.544], [3.182, 1.837, 8.508], [4.773, 0.919, 9.162], [4.773, 0.919, 5.89], [1.591, 4.593, 1.309], [1.591, 4.593, 3.272], [3.182, 3.674, 3.927], [3.182, 3.674, 0.654], [1.591, 4.593, 6.544], [1.591, 4.593, 8.508], [3.182, 3.674, 9.162], [3.182, 3.674, 5.89]]}, "structure_after_relaxing": {"cell_A": [[6.364, 0.0, 0.0], [-3.182, 5.511, 0.0], [0.0, 0.0, 10.472]], "symbols": ["In", "N", "Ga", "N", "Ga", "N", "Ga", "N", "Ga", "N", "Ga", "N", "Ga", "N", "Ga", "N", "Ga", "N", "Ga", "N", "Ga", "N", "Ga", "N", "Ga", "N", "Ga", "N", "Ga", "N", "Ga", "N"], "positions_A": [[0.0, 1.837, 1.336], [-0.0, 1.837, 3.447], [1.608, 0.909, 3.969], [1.684, 0.865, 0.591], [0.0, 1.837, 6.544], [0.0, 1.837, 8.511], [1.604, 0.911, 9.129], [1.599, 0.914, 5.917], [-1.582, 4.598, 1.297], [-1.587, 4.595, 3.269], [-0.0, 3.694, 3.969], [0.0, 3.781, 0.591], [-1.599, 4.588, 6.548], [-1.602, 4.587, 8.492], [-0.0, 3.69, 9.129], [0.0, 3.684, 5.917], [3.182, 1.827, 1.297], [3.182, 1.832, 3.269], [4.756, 0.909, 3.969], [4.68, 0.865, 0.591], [3.182, 1.846, 6.548], [3.182, 1.85, 8.492], [4.76, 0.911, 9.129], [4.765, 0.914, 5.917], [1.582, 4.598, 1.297], [1.587, 4.595, 3.269], [3.182, 3.674, 3.913], [3.182, 3.674, 0.661], [1.599, 4.588, 6.548], [1.602, 4.587, 8.492], [3.182, 3.674, 9.166], [3.182, 3.674, 5.872]]}}, "second_layer": {"material": "Al0.4375Ga0.5625N", "cell": "one special quasirandom structure of 32 atoms", "unstrained_a_by_Vegards_law_A": 3.147, "mean_strain_in_plane_percent": 1.11, "strain_along_growth_axis_percent": -0.41, "mean_tensile_stress_in_plane_GPa": 5.3, "mean_bond_lengths_A": {"Al–N": 1.905, "Ga–N": 1.956}, "band_gap_eV": {"HSE06": 4.002, "HSE06 with spin–orbit coupling": 4.003}, "HSE06_valleys_above_conduction_edge_eV": {"Γ": [0.0], "U": [1.68, 1.68, 1.68], "M": [2.38, 2.34, 2.36], "K": [2.34]}, "r2SCAN_splitting_of_top_two_valence_bands_by_strain_and_the_cells_low_symmetry_eV": 0.102, "structure_before_relaxing": {"cell_A": [[6.364, 0.0, 0.0], [-3.182, 5.511, 0.0], [0.0, 0.0, 10.111]], "symbols": ["Al", "N", "Al", "N", "Ga", "N", "Ga", "N", "Al", "N", "Al", "N", "Ga", "N", "Ga", "N", "Ga", "N", "Ga", "N", "Al", "N", "Ga", "N", "Ga", "N", "Al", "N", "Ga", "N", "Al", "N"], "positions_A": [[0.0, 1.837, 1.264], [0.0, 1.837, 3.16], [1.591, 0.919, 3.792], [1.591, 0.919, 0.632], [0.0, 1.837, 6.319], [0.0, 1.837, 8.215], [1.591, 0.919, 8.847], [1.591, 0.919, 5.687], [-1.591, 4.593, 1.264], [-1.591, 4.593, 3.16], [0.0, 3.674, 3.792], [0.0, 3.674, 0.632], [-1.591, 4.593, 6.319], [-1.591, 4.593, 8.215], [0.0, 3.674, 8.847], [0.0, 3.674, 5.687], [3.182, 1.837, 1.264], [3.182, 1.837, 3.16], [4.773, 0.919, 3.792], [4.773, 0.919, 0.632], [3.182, 1.837, 6.319], [3.182, 1.837, 8.215], [4.773, 0.919, 8.847], [4.773, 0.919, 5.687], [1.591, 4.593, 1.264], [1.591, 4.593, 3.16], [3.182, 3.674, 3.792], [3.182, 3.674, 0.632], [1.591, 4.593, 6.319], [1.591, 4.593, 8.215], [3.182, 3.674, 8.847], [3.182, 3.674, 5.687]]}, "structure_after_relaxing": {"cell_A": [[6.364, 0.0, 0.0], [-3.182, 5.511, 0.0], [0.0, 0.0, 10.137]], "symbols": ["Al", "N", "Al", "N", "Ga", "N", "Ga", "N", "Al", "N", "Al", "N", "Ga", "N", "Ga", "N", "Ga", "N", "Ga", "N", "Al", "N", "Ga", "N", "Ga", "N", "Al", "N", "Ga", "N", "Al", "N"], "positions_A": [[0.004, 1.837, 1.272], [0.036, 1.854, 3.171], [1.59, 0.916, 3.771], [1.558, 0.897, 0.693], [0.008, 1.84, 6.3], [0.004, 1.841, 8.246], [1.594, 0.918, 8.867], [1.627, 0.935, 5.672], [-1.596, 4.592, 1.271], [-1.597, 4.593, 3.182], [-0.005, 3.673, 3.758], [-0.037, 3.655, 0.704], [-1.592, 4.592, 6.301], [-1.624, 4.574, 8.258], [-0.006, 3.675, 8.879], [-0.002, 3.676, 5.651], [3.18, 1.845, 1.264], [3.147, 1.861, 3.213], [4.774, 0.922, 3.787], [4.807, 0.941, 0.676], [3.174, 1.842, 6.308], [3.175, 1.878, 8.216], [4.767, 0.924, 8.853], [4.738, 0.937, 5.739], [1.601, 4.588, 1.263], [1.597, 4.553, 3.218], [3.188, 3.675, 3.786], [3.222, 3.694, 0.616], [1.592, 4.583, 6.311], [1.621, 4.569, 8.273], [3.185, 3.67, 8.855], [3.184, 3.634, 5.678]]}}, "superlattice_before_relaxing": {"cell_A": [[6.364, 0.0, 0.0], [-3.182, 5.511, 0.0], [0.0, 0.0, 30.913]], "symbols": ["In", "N", "Ga", "N", "Ga", "N", "Ga", "N", "Ga", "N", "Ga", "N", "Ga", "N", "Ga", "N", "Ga", "N", "Ga", "N", "Ga", "N", "Ga", "N", "Ga", "N", "Ga", "N", "Ga", "N", "Ga", "N", "In", "N", "Ga", "N", "Ga", "N", "Ga", "N", "Ga", "N", "Ga", "N", "Ga", "N", "Ga", "N", "Al", "N", "Al", "N", "Ga", "N", "Ga", "N", "Al", "N", "Al", "N", "Ga", "N", "Ga", "N", "Ga", "N", "Ga", "N", "Al", "N", "Ga", "N", "Ga", "N", "Al", "N", "Ga", "N", "Al", "N", "Al", "N", "Al", "N", "Al", "N", "Al", "N", "Ga", "N", "Ga", "N", "Ga", "N", "Al", "N"], "positions_A": [[0.0, 1.837, 1.336], [0.0, 1.837, 3.447], [1.608, 0.909, 3.969], [1.684, 0.865, 0.591], [0.0, 1.837, 6.544], [0.0, 1.837, 8.511], [1.604, 0.911, 9.129], [1.599, 0.914, 5.917], [-1.582, 4.598, 1.297], [-1.587, 4.595, 3.269], [-0.0, 3.694, 3.969], [0.0, 3.781, 0.591], [-1.599, 4.588, 6.548], [-1.602, 4.587, 8.492], [-0.0, 3.69, 9.129], [0.0, 3.684, 5.917], [3.182, 1.827, 1.297], [3.182, 1.832, 3.269], [4.756, 0.909, 3.969], [4.68, 0.865, 0.591], [3.182, 1.846, 6.548], [3.182, 1.85, 8.492], [4.76, 0.911, 9.129], [4.765, 0.914, 5.917], [1.582, 4.598, 1.297], [1.587, 4.595, 3.269], [3.182, 3.674, 3.913], [3.182, 3.674, 0.661], [1.599, 4.588, 6.548], [1.602, 4.587, 8.492], [3.182, 3.674, 9.166], [3.182, 3.674, 5.872], [0.0, 1.837, 11.808], [0.0, 1.837, 13.919], [1.608, 0.909, 14.441], [1.684, 0.865, 11.063], [-1.582, 4.598, 11.77], [-1.587, 4.595, 13.741], [-0.0, 3.694, 14.441], [0.0, 3.781, 11.063], [3.182, 1.827, 11.77], [3.182, 1.832, 13.741], [4.756, 0.909, 14.441], [4.68, 0.865, 11.063], [1.582, 4.598, 11.77], [1.587, 4.595, 13.741], [3.182, 3.674, 14.385], [3.182, 3.674, 11.133], [0.004, 1.837, 16.98], [0.036, 1.854, 18.879], [1.59, 0.916, 19.479], [1.558, 0.897, 16.401], [0.008, 1.84, 22.008], [0.004, 1.841, 23.954], [1.594, 0.918, 24.575], [1.627, 0.935, 21.38], [-1.596, 4.592, 16.98], [-1.597, 4.593, 18.89], [-0.005, 3.673, 19.466], [-0.037, 3.655, 16.412], [-1.592, 4.592, 22.009], [-1.624, 4.574, 23.966], [-0.006, 3.675, 24.587], [-0.002, 3.676, 21.359], [3.18, 1.845, 16.973], [3.147, 1.861, 18.921], [4.774, 0.922, 19.495], [4.807, 0.941, 16.384], [3.174, 1.842, 22.016], [3.175, 1.878, 23.925], [4.767, 0.924, 24.561], [4.738, 0.937, 21.447], [1.601, 4.588, 16.971], [1.597, 4.553, 18.926], [3.188, 3.675, 19.494], [3.222, 3.694, 16.324], [1.592, 4.583, 22.019], [1.621, 4.569, 23.982], [3.185, 3.67, 24.563], [3.184, 3.634, 21.386], [0.004, 1.837, 27.117], [0.036, 1.854, 29.016], [1.59, 0.916, 29.616], [1.558, 0.897, 26.537], [-1.596, 4.592, 27.116], [-1.597, 4.593, 29.027], [-0.005, 3.673, 29.602], [-0.037, 3.655, 26.548], [3.18, 1.845, 27.109], [3.147, 1.861, 29.057], [4.774, 0.922, 29.631], [4.807, 0.941, 26.521], [1.601, 4.588, 27.107], [1.597, 4.553, 29.062], [3.188, 3.675, 29.63], [3.222, 3.694, 26.46]]}, "superlattice_after_relaxing": {"cell_A": [[6.364, 0.0, 0.0], [-3.182, 5.511, 0.0], [0.0, 0.0, 30.913]], "symbols": ["In", "N", "Ga", "N", "Ga", "N", "Ga", "N", "Ga", "N", "Ga", "N", "Ga", "N", "Ga", "N", "Ga", "N", "Ga", "N", "Ga", "N", "Ga", "N", "Ga", "N", "Ga", "N", "Ga", "N", "Ga", "N", "In", "N", "Ga", "N", "Ga", "N", "Ga", "N", "Ga", "N", "Ga", "N", "Ga", "N", "Ga", "N", "Al", "N", "Al", "N", "Ga", "N", "Ga", "N", "Al", "N", "Al", "N", "Ga", "N", "Ga", "N", "Ga", "N", "Ga", "N", "Al", "N", "Ga", "N", "Ga", "N", "Al", "N", "Ga", "N", "Al", "N", "Al", "N", "Al", "N", "Al", "N", "Al", "N", "Ga", "N", "Ga", "N", "Ga", "N", "Al", "N"], "positions_A": [[0.014, 1.845, 1.337], [0.0, 1.837, 3.452], [1.606, 0.907, 3.97], [1.683, 0.862, 0.568], [-0.002, 1.836, 6.542], [-0.001, 1.836, 8.515], [1.604, 0.91, 9.126], [1.598, 0.912, 5.923], [-1.581, 4.598, 1.289], [-1.588, 4.594, 3.27], [-0.002, 3.693, 3.971], [-0.002, 3.782, 0.566], [-1.6, 4.587, 6.549], [-1.603, 4.585, 8.498], [-0.0, 3.689, 9.125], [-0.002, 3.683, 5.923], [3.174, 1.831, 1.295], [3.177, 1.833, 3.273], [4.754, 0.907, 3.962], [4.685, 0.868, 0.638], [3.182, 1.845, 6.547], [3.182, 1.849, 8.496], [4.758, 0.91, 9.128], [4.763, 0.913, 5.918], [1.581, 4.589, 1.295], [1.585, 4.59, 3.273], [3.181, 3.673, 3.913], [3.185, 3.676, 0.641], [1.598, 4.588, 6.547], [1.602, 4.586, 8.496], [3.181, 3.673, 9.166], [3.181, 3.674, 5.878], [0.001, 1.837, 11.802], [0.002, 1.838, 13.918], [1.605, 0.903, 14.44], [1.684, 0.865, 11.064], [-1.582, 4.598, 11.762], [-1.586, 4.595, 13.735], [-0.006, 3.694, 14.442], [0.001, 3.781, 11.064], [3.181, 1.826, 11.769], [3.18, 1.831, 13.749], [4.758, 0.909, 14.436], [4.679, 0.864, 11.069], [1.58, 4.597, 11.769], [1.584, 4.593, 13.749], [3.186, 3.676, 14.384], [3.18, 3.673, 11.139], [0.005, 1.838, 16.966], [0.037, 1.856, 18.866], [1.589, 0.917, 19.482], [1.564, 0.889, 16.398], [0.009, 1.841, 22.011], [0.004, 1.841, 23.952], [1.594, 0.919, 24.579], [1.627, 0.937, 21.377], [-1.593, 4.593, 16.991], [-1.596, 4.593, 18.892], [-0.005, 3.671, 19.47], [-0.038, 3.666, 16.402], [-1.591, 4.594, 22.01], [-1.623, 4.576, 23.961], [-0.005, 3.675, 24.587], [-0.002, 3.675, 21.356], [3.178, 1.843, 16.98], [3.147, 1.862, 18.922], [4.777, 0.924, 19.496], [4.799, 0.933, 16.387], [3.174, 1.842, 22.017], [3.176, 1.878, 23.921], [4.768, 0.925, 24.567], [4.739, 0.939, 21.443], [1.596, 4.588, 16.984], [1.597, 4.552, 18.93], [3.189, 3.674, 19.499], [3.222, 3.697, 16.346], [1.592, 4.584, 22.019], [1.621, 4.571, 23.977], [3.186, 3.671, 24.557], [3.185, 3.634, 21.385], [0.005, 1.84, 27.128], [0.037, 1.858, 29.029], [1.602, 0.906, 29.605], [1.558, 0.899, 26.538], [-1.598, 4.589, 27.111], [-1.601, 4.588, 29.011], [-0.005, 3.69, 29.602], [-0.036, 3.654, 26.544], [3.181, 1.852, 27.11], [3.148, 1.871, 29.053], [4.764, 0.913, 29.623], [4.809, 0.943, 26.522], [1.605, 4.585, 27.104], [1.604, 4.547, 29.05], [3.19, 3.679, 29.644], [3.224, 3.695, 26.446]]}, "run_times": ["r²SCAN+rVV10 relaxation of a strained layer in VASP, 2 runs (32 atoms): 1,260 to 2,400 s each on 16 vCPUs (Intel Xeon).", "r²SCAN and HSE06 levels of a strained layer in VASP, 2 runs (32 atoms): 2,213 to 2,507 s each on 16 vCPUs (AMD EPYC, Intel Xeon).", "r²SCAN levels of a strained layer, without and with spin–orbit coupling, in VASP, 2 runs (32 atoms): 656 to 1,528 s each on 16 vCPUs (Intel Xeon).", "r²SCAN relaxation of the superlattice in VASP, 2 runs (96 atoms): 2,625 to 3,486 s each on 60 vCPUs (AMD EPYC)."]}